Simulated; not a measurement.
{"formula": "Tl2Ni2NpS4", "space_group": "C2/m", "property": "refractive index and optical absorption", "method": {"name": "r²SCAN by independent particles, moved to HSE06's gap, without excitons, local fields, phonons or spin–orbit coupling", "program": "dft", "known_error": "We have no test on magnets, and in our tests on 54 other crystals with direct gaps over 1.2 eV, it missed the refractive index measured below the gap by 3% on average."}, "notes": ["Spin–orbit coupling, which is left out, splits a partly filled f shell, and may change the gap and this spectrum markedly.", "HSE06 can open a false gap in a magnetic chalcogenide, pnictide or intermetallic compound of V, Cr, Fe, Co or Ni that is really a metal, or make a real gap far too wide: in one of our tests three times the measured one.", "The onsets share the error of HSE06's gap. We have no test on such magnets, and in our tests on four magnetic dioxides of actinides HSE06 missed the measured gap by 0.3 eV on average.", "The remaining notes are on the crystal's structure and ground state.", "A partly filled 5f shell has several states in r²SCAN, and a calculation can end in one that is up to 0.1 eV per atom above the lowest, with another gap and another ranking of the magnetic orders.", "The ground state's moments on neptunium are the spins alone, without the orbital moments that spin–orbit coupling brings. The real moments on neptunium, and their order, may be quite different, or they may vanish.", "r²SCAN puts the filled 5f levels of neptunium too high and the empty ones too low, so the real gap may be much wider than r²SCAN's.", "r²SCAN can choose the wrong magnetic order, or give one to a crystal that really has none."], "caution": "Some of these results are doubtful; see the notes after them.", "values": {"refractive_index_at_long_wavelengths": 3.08, "electronic_permittivity": 9.51, "refractive_index_at_589_nm": 3.76, "refractive_index_at_589_nm_by_polarisation": {"at 43° from b": 3.46, "at 47° from c": 3.49, "at 19° from a": 4.31}, "birefringence_at_long_wavelengths": 0.584, "birefringence_at_589_nm": 0.847, "abbe_number": null, "onset_of_direct_absorption_at_1_per_μm_eV": 1.79, "onset_above_band_gap_eV": 0.2, "onset_of_direct_absorption_at_10_per_μm_eV": 1.9, "direct_absorption_at_589_nm_per_μm": 26, "efficiency_of_an_ideal_solar_cell_0.5_μm_thick_by_direct_absorption_percent": 23.8}, "structure": {"cell": {"a": 14.17, "b": 3.853, "c": 7.755, "beta": 108.76}, "sites": [["Tl", "4i", 0.1381, 0, 0.5714], ["Ni", "4i", 0.31, 0, 0.0054], ["Np", "2a", 0, 0, 0], ["S", "4i", 0.1985, 0, 0.1648], ["S", "4i", 0.4677, 0, 0.2221]], "relaxed_in": "r²SCAN", "starting_structure": "a calculated one from the Alexandria database"}, "ground_state": {"method": "r²SCAN", "program": "dft", "energy_above_hull_meV_per_atom": 34, "magnetic_order": "antiferromagnetic"}, "notes_on_the_results": {"notes": ["Every transition is moved up by 1.30 eV, which makes the least direct gap 1.76 eV, as in HSE06. The band gap in HSE06 is 1.59 eV, and without phonons nothing is absorbed between the two.", "The transition across r²SCAN's least direct gap is forbidden or nearly so: its Kane energy 2|p|²/m is under 0.01 eV. No transition at that point up to 3.0 eV higher has a mean Kane energy of 1 eV.", "Some polarisation reaches 1 per μm at 1.77 eV, and at 1.86 eV all of them do, a spread of 0.09 eV. The first polarisation lies at 42° from a and the last nearly perpendicular to the ab plane, 88° apart.", "Up to 9 eV, the mean ε₂, smoothed by 0.1 eV, has peaks of 8.3 at 2.1 eV, 8.4 at 2.5 eV and 8.7 at 6.0 eV.", "Light of 589 nm lies above the direct gap, so the index there is the real part of a complex one, which we haven't tested and which can change fast with the wavelength. The mean index doesn't rise from 656 nm to 486, where it is 4.21 and 3.11, so it has no Abbe number.", "Sunlight (AM1.5G) offers 25.8 mA/cm² above the band gap of 1.59 eV, of which a film 500 nm thick on a mirror, with no reflection at its front, absorbs 20.2 by direct transitions. With only the radiative loss of a perfect absorber with that gap, a film's efficiency would be 23.8%. That is as uncertain as the absorption near the edge.", "The shift exceeds the gap that it corrects, so the strength of the absorption near the edge is uncertain. Where that absorption is strong, the index is uncertain too, even at long wavelengths. In a magnet one shift for all transitions is crude, and those within an ion's own shell, which colour many such crystals, are missing. Its magnetic order, with its orbitals, has less symmetry than the given structure, and so adds to any difference between polarisations. Domains, or warmth, would average that part out. With Tl and Np, spin–orbit coupling could lower the edge by anything from almost nothing to about 1.2 eV, and no value from this spectrum is corrected for that. If p, d or f levels of Tl and Np form a band edge, spin–orbit coupling mixes them, which can brighten a weak or forbidden transition, though not one that parity forbids, and can shrink the spread between polarisations. r²SCAN misplaces the f levels of Np, so the transitions from or to them are unreliable.", "The remaining notes are on the crystal's structure and ground state.", "In its magnetic order, a distortion strains the crystal by up to 0.7% and shifts atoms by up to 0.09 Å, which is averaged out in the structure that is given."]}, "run_times": {"this_property": ["HSE06 single point with band energies, 2 runs (18 atoms, 18 k-points, bands at 9 k-points, spin-polarised): 16 to 48 min each on 16 vCPUs (Intel Xeon).", "PBEsol+U single point, with its SCF unconverged (18 atoms, 8 k-points, spin-polarised): 9.7 min on 4 vCPUs (Intel Xeon).", "PBEsol+U single point, 2 runs (18 atoms, 8 k-points, spin-polarised): 14 s to 5.5 min each on 4 vCPUs (Intel Xeon).", "PBEsol+U search for the lowest filling of the orbitals (18 atoms, 8 k-points, spin-polarised, light settings): 2.5 min on 4 vCPUs (Intel Xeon).", "r²SCAN single point with independent-particle optics, 2 runs (18 atoms, 120 k-points, spin-polarised): 2.9 min (1 k-point for the optics, 67 empty bands) and 43 min (119 empty bands, k·p interpolation between the k-points) on 16 vCPUs (Intel Xeon).", "Together these used 31 vCPU-hours."]}}